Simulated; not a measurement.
{"material": "amorphous Ho₂Ti₂O₇ on 4H-SiC", "family": "amorphous insulators on GaN and silicon carbide", "design": {"channel": "4H-SiC", "host": "Ti", "guest": "Ho", "share": 0.5, "nitrogen": 0}, "what": "one cell of amorphous Ho₂Ti₂O₇", "formula": "Ho18Ti18O63", "method": "Quenched from the melt with the learned potential PET-MAD, which also gave the vibrations, and relaxed with its cell in r²SCAN (our DFT code). The gap with vibrations is from one snapshot, so its difference from the gap at rest is noisy. A gap is at Γ. It passes over one filled level for every 20 anions, and up to as many empty ones that are spread over fewer than ten atoms. The optical permittivity is from r²SCAN in VASP.", "check_against_measurements": {"summary": "Barriers for holes were compared with 18 photoemission values from three groups, mostly of simple oxides on GaN. A change of insulator within one group's values was 0.63 eV off, against 1.03 eV for predicting no change, but among the metal oxides alone it was hardly better than predicting no change. Barriers for electrons failed the same check (1.6 eV off, no better than no change), and oxynitrides, the interface's own dipole and the other properties are unchecked.", "properties": {"barrier for holes": {"bar": "missed, with an error in a change of 0.63 eV, where 0.5 was allowed and predicting no change gives 1.03", "least_change_taken_as_resolved": "0.65 eV"}}, "failed": {"barrier for electrons": "an error in a change of 1.63 eV, against a bar of 0.50 and 1.60 for predicting no change"}}, "known_limit": "Against 12 measured cases on GaN and SiC, ten of this method's conduction edges were within about 0.8 eV, as often high as low. MgO's was about 3 eV too low, and that of an oxide of Al and Ti 1.5 eV too high. So a change in the barrier for electrons between insulators was no better than predicting none. Where our DFT code holds a lanthanide's 4f shell in the core, it uses pslibrary's PAW files with an added f projector. That projector was set by agreement with VASP, so a repeat in VASP isn't wholly independent.", "caveats": ["The learned potential treated Ho as Y. DFT has Ho with its 4f shell in the core, so the edges leave out any 4f levels.", "By our own rule, a cell is partly crystallised if its cations' strongest Bragg peak is over half a perfect crystal's. Glassy ones have 0.15 to 0.4 of it, and some lie between.", "The hybrid's gaps of these glasses can miss those of real films by about 2 eV either way. Silica's is 9.9 eV against a measured 8.9 (Afanas'ev and Stesmans, 2000), and MgO's barriers on GaN are 2.3 eV for holes and 0.1 for electrons, against a measured 1.2 and 2.8 (Supardan and colleagues, 2019)."], "quench_ps": 13.8, "partly_crystallised": false, "density_g_cm3": 5.974, "optical_permittivity_zz": 4.033, "gap_ev": {"r2scan": 3.654, "hse06": 4.873, "dielectric_dependent_pbe0": 5.626, "dielectric_dependent_pbe0_with_vibrations": 5.38}, "cations": {"Ho": {"anions_around": 6.5, "median_bond_angstrom": 2.276}, "Ti": {"anions_around": 5.056, "median_bond_angstrom": 1.906}}, "largest_force_left_ev_angstrom": 0.042, "structure_from_learned_potential": {"lattice_angstrom": [[11.078, 0.0, 0.0], [0.0, 11.078, 0.0], [0.0, 0.0, 11.078]], "sites_fractional": [["O", 0.48, 0.15, 0.1854], ["Ho", 0.8952, 0.8596, 0.4275], ["Ho", 0.4799, 0.9145, 0.859], ["O", 0.2886, 0.0013, 0.5519], ["O", 0.9559, 0.0661, 0.4923], ["O", 0.7366, 0.4076, 0.8378], ["O", 0.9343, 0.4488, 0.642], ["Ho", 0.3103, 0.2434, 0.7717], ["O", 0.3328, 0.4405, 0.6852], ["O", 0.6152, 0.5645, 0.1316], ["Ti", 0.8202, 0.1361, 0.442], ["O", 0.1489, 0.299, 0.645], ["O", 0.9149, 0.1453, 0.2605], ["O", 0.6245, 0.7589, 0.8424], ["O", 0.3375, 0.3518, 0.9357], ["Ho", 0.7952, 0.6727, 0.1964], ["O", 0.7418, 0.0064, 0.3612], ["O", 0.1764, 0.6032, 0.7609], ["Ti", 0.8305, 0.2887, 0.9339], ["O", 0.6154, 0.973, 0.7237], ["O", 0.0569, 0.3351, 0.2692], ["Ho", 0.3438, 0.0131, 0.1329], ["O", 0.9558, 0.4142, 0.8744], ["O", 0.8149, 0.3257, 0.0952], ["Ti", 0.5931, 0.052, 0.284], ["O", 0.4796, 0.6138, 0.6523], ["O", 0.1141, 0.9989, 0.8048], ["O", 0.1473, 0.7533, 0.9973], ["Ti", 0.3343, 0.63, 0.7626], ["Ti", 0.902, 0.3115, 0.253], ["Ho", 0.8463, 0.9948, 0.0989], ["Ti", 0.8386, 0.5258, 0.7592], ["O", 0.3733, 0.6246, 0.9211], ["O", 0.0388, 0.6565, 0.1841], ["O", 0.3904, 0.7187, 0.38], ["O", 0.9385, 0.6531, 0.7848], ["O", 0.6387, 0.4132, 0.5692], ["Ho", 0.6726, 0.2737, 0.7044], ["O", 0.5071, 0.9147, 0.2612], ["O", 0.3994, 0.8552, 0.0244], ["O", 0.8431, 0.6436, 0.0023], ["Ti", 0.0821, 0.0795, 0.9492], ["Ho", 0.164, 0.5104, 0.2493], ["O", 0.7006, 0.1832, 0.9001], ["Ti", 0.2142, 0.3145, 0.0354], ["Ti", 0.7552, 0.7748, 0.9411], ["Ho", 0.4106, 0.2733, 0.3283], ["O", 0.8187, 0.8603, 0.6104], ["Ti", 0.2302, 0.9287, 0.6923], ["Ti", 0.2939, 0.736, 0.0598], ["O", 0.5327, 0.8696, 0.5077], ["Ho", 0.0472, 0.6485, 0.608], ["O", 0.152, 0.5243, 0.4704], ["O", 0.5733, 0.3401, 0.0489], ["Ti", 0.5808, 0.1755, 0.0354], ["Ti", 0.2346, 0.4018, 0.5336], ["O", 0.6773, 0.6924, 0.3793], ["O", 0.3378, 0.8044, 0.7483], ["O", 0.3161, 0.603, 0.1566], ["O", 0.1181, 0.4449, 0.0554], ["Ti", 0.0678, 0.8245, 0.1799], ["Ho", 0.1051, 0.1359, 0.3583], ["O", 0.4691, 0.0873, 0.9637], ["Ti", 0.6721, 0.4196, 0.1732], ["O", 0.933, 0.1481, 0.9767], ["Ho", 0.0349, 0.598, 0.9555], ["O", 0.127, 0.2458, 0.8731], ["Ti", 0.0172, 0.3184, 0.7483], ["Ho", 0.2584, 0.8704, 0.406], ["O", 0.3954, 0.4346, 0.4617], ["Ho", 0.7906, 0.5103, 0.4674], ["Ho", 0.644, 0.7673, 0.6428], ["Ho", 0.8171, 0.0096, 0.7282], ["O", 0.7478, 0.6, 0.648], ["O", 0.6861, 0.0984, 0.1412], ["O", 0.9221, 0.6633, 0.453], ["O", 0.4823, 0.2547, 0.667], ["Ho", 0.4889, 0.0529, 0.5897], ["O", 0.2716, 0.0584, 0.3091], ["O", 0.3064, 0.3596, 0.1731], ["Ti", 0.5327, 0.7813, 0.3691], ["O", 0.7303, 0.134, 0.5805], ["O", 0.8921, 0.2168, 0.7516], ["O", 0.837, 0.914, 0.9037], ["O", 0.232, 0.2778, 0.4265], ["Ho", 0.4372, 0.4884, 0.0517], ["O", 0.8415, 0.304, 0.4144], ["O", 0.5305, 0.1331, 0.4121], ["O", 0.5858, 0.3697, 0.2935], ["O", 0.2413, 0.8347, 0.1957], ["O", 0.8165, 0.4791, 0.2617], ["O", 0.8957, 0.8428, 0.22], ["O", 0.356, 0.0426, 0.7575], ["Ti", 0.4817, 0.4564, 0.5973], ["O", 0.1463, 0.8206, 0.5873], ["O", 0.0755, 0.8967, 0.3401], ["O", 0.2034, 0.1406, 0.0566], ["O", 0.7055, 0.8269, 0.0832], ["O", 0.048, 0.9598, 0.0706]]}, "structure_after_r2scan": {"lattice_angstrom": [[11.314, 0.007, 0.265], [0.007, 10.664, 0.065], [0.265, 0.065, 11.154]], "sites_fractional": [["O", 0.483, 0.1458, 0.1828], ["Ho", 0.8935, 0.8666, 0.425], ["Ho", 0.4827, 0.901, 0.8594], ["O", 0.3181, 0.9987, 0.5498], ["O", 0.9473, 0.0791, 0.4819], ["O", 0.7457, 0.4108, 0.839], ["O", 0.9646, 0.4512, 0.6487], ["Ho", 0.3096, 0.2393, 0.7725], ["O", 0.318, 0.4424, 0.6879], ["O", 0.6186, 0.5736, 0.1049], ["Ti", 0.8103, 0.1433, 0.4419], ["O", 0.1586, 0.2797, 0.6431], ["O", 0.9011, 0.1446, 0.2523], ["O", 0.6427, 0.7513, 0.8454], ["O", 0.3404, 0.3432, 0.9349], ["Ho", 0.7759, 0.6816, 0.1915], ["O", 0.7345, 0.0086, 0.3675], ["O", 0.1677, 0.6127, 0.7692], ["Ti", 0.8353, 0.2835, 0.9293], ["O", 0.6184, 0.9661, 0.7271], ["O", 0.04, 0.3365, 0.2427], ["Ho", 0.347, 0.0139, 0.1312], ["O", 0.9595, 0.412, 0.8757], ["O", 0.806, 0.3264, 0.0877], ["Ti", 0.5922, 0.0531, 0.2844], ["O", 0.4823, 0.6013, 0.666], ["O", 0.1404, 0.9986, 0.8102], ["O", 0.1434, 0.7472, 0.0212], ["Ti", 0.329, 0.616, 0.7697], ["Ti", 0.8866, 0.3156, 0.2393], ["Ho", 0.8486, 0.992, 0.096], ["Ti", 0.8523, 0.5226, 0.7571], ["O", 0.3608, 0.6115, 0.9275], ["O", 0.0562, 0.6569, 0.2277], ["O", 0.3826, 0.7254, 0.4066], ["O", 0.929, 0.6661, 0.7867], ["O", 0.6314, 0.4151, 0.5551], ["Ho", 0.6722, 0.291, 0.7066], ["O", 0.5078, 0.9084, 0.2729], ["O", 0.3988, 0.8459, 0.0283], ["O", 0.8649, 0.6512, 0.0152], ["Ti", 0.0869, 0.0732, 0.9509], ["Ho", 0.1675, 0.4952, 0.2612], ["O", 0.7097, 0.1717, 0.8907], ["Ti", 0.2091, 0.3147, 0.0286], ["Ti", 0.7729, 0.7714, 0.9348], ["Ho", 0.3886, 0.2599, 0.3241], ["O", 0.8189, 0.8638, 0.611], ["Ti", 0.2499, 0.927, 0.6908], ["Ti", 0.2908, 0.7283, 0.0734], ["O", 0.5465, 0.8641, 0.5219], ["Ho", 0.0485, 0.66, 0.6075], ["O", 0.1598, 0.5417, 0.4793], ["O", 0.5772, 0.3361, 0.0268], ["Ti", 0.5869, 0.1667, 0.0296], ["Ti", 0.2277, 0.4025, 0.5321], ["O", 0.6707, 0.6819, 0.3819], ["O", 0.3448, 0.7976, 0.7509], ["O", 0.3206, 0.5976, 0.1737], ["O", 0.1314, 0.4605, 0.0505], ["Ti", 0.0687, 0.8195, 0.1897], ["Ho", 0.0887, 0.1423, 0.3348], ["O", 0.4772, 0.0738, 0.9652], ["Ti", 0.6584, 0.4249, 0.1577], ["O", 0.9373, 0.1495, 0.9759], ["Ho", 0.0449, 0.6012, 0.9401], ["O", 0.1318, 0.2499, 0.8759], ["Ti", 0.0268, 0.3134, 0.7466], ["Ho", 0.2528, 0.8823, 0.4073], ["O", 0.3877, 0.4099, 0.4683], ["Ho", 0.7823, 0.5213, 0.4577], ["Ho", 0.655, 0.7596, 0.6499], ["Ho", 0.8068, 0.0158, 0.7311], ["O", 0.7565, 0.5835, 0.647], ["O", 0.6884, 0.0974, 0.1414], ["O", 0.9207, 0.6677, 0.4639], ["O", 0.4873, 0.2723, 0.6819], ["Ho", 0.5067, 0.0537, 0.5921], ["O", 0.2701, 0.0757, 0.3088], ["O", 0.2953, 0.3456, 0.1684], ["Ti", 0.5267, 0.7776, 0.387], ["O", 0.7211, 0.1429, 0.5859], ["O", 0.9006, 0.2134, 0.7467], ["O", 0.8491, 0.9171, 0.8975], ["O", 0.1993, 0.3046, 0.4021], ["Ho", 0.4302, 0.4714, 0.0628], ["O", 0.8342, 0.3141, 0.4071], ["O", 0.5287, 0.1428, 0.4096], ["O", 0.5311, 0.3923, 0.2493], ["O", 0.2413, 0.8416, 0.2022], ["O", 0.7893, 0.4801, 0.2541], ["O", 0.8938, 0.8397, 0.2253], ["O", 0.3743, 0.0419, 0.7552], ["Ti", 0.4755, 0.4434, 0.5992], ["O", 0.1545, 0.8321, 0.5876], ["O", 0.0715, 0.9154, 0.3418], ["O", 0.2023, 0.1312, 0.0562], ["O", 0.7133, 0.8327, 0.0751], ["O", 0.0428, 0.9569, 0.0699]]}, "run_times": ["r²SCAN and HSE06 on the channel's crystal in our DFT code (8 atoms): 8 s on 16 vCPUs (Intel Xeon).", "melt, quench and vibrations of the glass with PET-MAD, 6 runs (99 atoms): 982 to 1,122 s each on 4 vCPUs (Intel Xeon).", "r²SCAN relaxation of the glass in our DFT code, 6 runs (99 atoms): 205 to 442 s each on 16 vCPUs (AMD EPYC, Intel Xeon).", "levels of the glass in our DFT code, once with HSE06 and twice with dielectric-dependent PBE0, 6 runs (99 atoms): 241 to 452 s each on 16 vCPUs (AMD EPYC).", "melt and quench of the insulator on the channel with PET-MAD, 10 runs (279 atoms): 628 to 1,791 s each on 16 vCPUs (AMD EPYC, Intel Xeon).", "r²SCAN relaxation of the stack in our DFT code, 10 runs (375 atoms): 253 to 463 s each on 16 vCPUs (AMD EPYC, Intel Xeon)."]}